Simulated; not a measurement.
{"material": "amorphous Al₀.₆Mg₀.₄O₁.₃ on Si", "family": "amorphous insulators on silicon, germanium and other cubic channels", "design": {"channel": "Si", "host": "Al", "guest": "Mg", "share": 0.4, "nitrogen": 0}, "what": "one periodic stack of amorphous Al₀.₆Mg₀.₄O₁.₃ and Si(001), with two interfaces", "formula": "Al36Mg24O94Si88", "method": "A stack is periodic, with two abrupt interfaces on Si(001), and has no native oxide, interlayer, hydrogen or fixed charge. The insulator has just enough extra anions to take the electrons of the faces' cut bonds. The insulator was melted and quenched between the faces by the learned potential PET-MAD, with every mass set to 25 u, under restraints that keep the channel whole, its back bonds free of anions, the anions apart and the film unpolarised. Then r²SCAN relaxed it for up to about eight steps at one k-point, with the channel's inner planes held, and lined up the two sides by the potentials at their atoms. The insulator's edges are medians over 6 cells of the glass alone, which PET-MAD quenched and r²SCAN relaxed. They are from PBE0 with 1/ε∞ of exact exchange, in one snapshot of PET-MAD's zero-point and 300 K vibrations. The channel's edges are HSE06's at r²SCAN's lattice, with the valence edge raised as spin–orbit coupling raises r²SCAN's. The code is our DFT code, but for the channel's lattice and spin–orbit shift and the glass's ε∞, which are VASP's.", "check_against_measurements": {"summary": "This method failed its check, against internal photoemission from one group on 12 channels and photoemission from seven groups on silicon. Between channels, a change in the insulator's conduction edge over the channel's valence edge was 0.68 eV off (root mean square), where 0.5 was allowed and predicting no change gives 0.70. A change of insulator was 0.69 eV off for electrons, against 0.64, and 0.87 for holes, against 0.92. Without silica, both were about twice as far off as predicting no change. Against internal photoemission, the conduction edges of insulators other than silica lay 0.5 eV too low on silicon, on average, and 0.5 eV too high on germanium. Barriers for holes were 0.7 eV too high on average, and Al₂O₃'s and HfO₂'s on silicon 0.9 to 2.3 eV too high. Nine of the alloy channels weren't compared, SiGe among them. The channel's gap, which the barrier for electrons subtracts, is unchecked, as are the density, the permittivity and the bonds.", "properties": {}}, "caveats": ["The potential feels no long-range field, and it sets where the ions near the interface end up, and so the interface's dipole. Melting eight pairs again in r²SCAN moved their mean barriers by up to 0.7 eV, and the standard errors leave that out.", "A stack has a gap if r²SCAN gives it over 0.3 eV at its one k-point. The others are averaged in, and the mean is unsound if they are the majority.", "By our own rule, a cell is partly crystallised if its cations' strongest Bragg peak is over half a perfect crystal's. Glassy ones have 0.15 to 0.4 of it, and some lie between.", "The hybrid's gaps of these glasses can miss those of real films by about 2 eV either way. Silica's is 9.9 eV against a measured 8.9 (Afanas'ev and Stesmans, 2000)."], "why_null": "On silicon, melts by this potential put the conduction edges of Al₂O₃, AlN and ZrO₂ 0.9 to 1.7 eV below those from internal photoemission, so such melts' barriers are left null where the cations are mostly Al or mostly Zr.", "against_photoemission": "This very pair wasn't compared. In the check's Al₂O₃ on Si, the insulator's conduction edge over the channel's valence edge is 1.37 eV below the median of 4 series of measurements (whose values span 0.6 eV), and the barrier for holes is 1.87 eV above the median of 6 series of measurements (whose values span 1.0 eV). This design may miss by another amount.", "this_stack": {"electron_barrier_ev": null, "hole_barrier_ev": null, "r2scan_gap_at_one_k_point_ev": 1.157}, "mean_of_all_stacks": {"electron_barrier_ev": null, "hole_barrier_ev": null, "percent_with_a_gap": 90.0}, "partly_crystallised": false, "strongest_bragg_peak_of_the_cations": 0.152, "mean_atom_of_the_channel_faces": {"bonds_to_insulator_anions": 2.0, "bonds_to_insulator_cations": 0.0, "bonds_along_the_face": 0.0, "share_with_under_four_bonds": 0.0}, "largest_force_left_ev_angstrom": 0.094, "quench_ps": 14.4, "structure_from_learned_potential": {"lattice_angstrom": [[10.88, 0.0, 0.0], [0.0, 10.88, 0.0], [0.0, 0.0, 31.201]], "sites_fractional": [["Si", 0.995, 0.995, 0.4287], ["Si", 0.1789, 0.2168, 0.4428], ["Si", 0.9677, 0.4786, 0.4339], ["Si", 0.2776, 0.7586, 0.4389], ["Si", 0.4584, 0.988, 0.4382], ["Si", 0.7693, 0.2665, 0.4297], ["Si", 0.5059, 0.4684, 0.4458], ["Si", 0.7791, 0.803, 0.4423], ["Si", 0.1112, 0.3695, 0.3925], ["Si", 0.35, 0.1301, 0.3971], ["Si", 0.1308, 0.8639, 0.3932], ["Si", 0.3809, 0.6079, 0.3983], ["Si", 0.6238, 0.3751, 0.3909], ["Si", 0.8718, 0.122, 0.3875], ["Si", 0.6202, 0.8858, 0.3977], ["Si", 0.8665, 0.6378, 0.397], ["Si", 0.9976, 0.2476, 0.3461], ["Si", 0.246, 0.9981, 0.3492], ["Si", 0.9988, 0.7462, 0.3498], ["Si", 0.2489, 0.4961, 0.3514], ["Si", 0.4915, 0.2468, 0.3511], ["Si", 0.7421, 0.997, 0.3482], ["Si", 0.502, 0.7447, 0.353], ["Si", 0.7489, 0.5069, 0.3499], ["Si", 0.125, 0.125, 0.3051], ["Si", 0.375, 0.375, 0.3051], ["Si", 0.125, 0.625, 0.3051], ["Si", 0.375, 0.875, 0.3051], ["Si", 0.625, 0.125, 0.3051], ["Si", 0.875, 0.375, 0.3051], ["Si", 0.625, 0.625, 0.3051], ["Si", 0.875, 0.875, 0.3051], ["Si", 0.0, 0.0, 0.2615], ["Si", 0.25, 0.25, 0.2615], ["Si", 0.0, 0.5, 0.2615], ["Si", 0.25, 0.75, 0.2615], ["Si", 0.5, 0.0, 0.2615], ["Si", 0.75, 0.25, 0.2615], ["Si", 0.5, 0.5, 0.2615], ["Si", 0.75, 0.75, 0.2615], ["Si", 0.125, 0.375, 0.2179], ["Si", 0.375, 0.125, 0.2179], ["Si", 0.125, 0.875, 0.2179], ["Si", 0.375, 0.625, 0.2179], ["Si", 0.625, 0.375, 0.2179], ["Si", 0.875, 0.125, 0.2179], ["Si", 0.625, 0.875, 0.2179], ["Si", 0.875, 0.625, 0.2179], ["Si", 0.0, 0.25, 0.1743], ["Si", 0.25, 0.0, 0.1743], ["Si", 0.0, 0.75, 0.1743], ["Si", 0.25, 0.5, 0.1743], ["Si", 0.5, 0.25, 0.1743], ["Si", 0.75, 0.0, 0.1743], ["Si", 0.5, 0.75, 0.1743], ["Si", 0.75, 0.5, 0.1743], ["Si", 0.125, 0.125, 0.1308], ["Si", 0.375, 0.375, 0.1308], ["Si", 0.125, 0.625, 0.1308], ["Si", 0.375, 0.875, 0.1308], ["Si", 0.625, 0.125, 0.1308], ["Si", 0.875, 0.375, 0.1308], ["Si", 0.625, 0.625, 0.1308], ["Si", 0.875, 0.875, 0.1308], ["Si", 0.0003, 0.0004, 0.0851], ["Si", 0.2509, 0.249, 0.0866], ["Si", 0.9986, 0.5009, 0.0884], ["Si", 0.2533, 0.7458, 0.0872], ["Si", 0.4996, 0.0019, 0.0881], ["Si", 0.7579, 0.2453, 0.0869], ["Si", 0.501, 0.5027, 0.0857], ["Si", 0.7469, 0.7523, 0.086], ["Si", 0.1247, 0.3771, 0.045], ["Si", 0.3809, 0.1273, 0.0435], ["Si", 0.1248, 0.8674, 0.0447], ["Si", 0.3804, 0.6302, 0.0396], ["Si", 0.6344, 0.376, 0.0464], ["Si", 0.8819, 0.1255, 0.0379], ["Si", 0.621, 0.881, 0.0426], ["Si", 0.8757, 0.626, 0.0448], ["Si", 0.9872, 0.2824, 0.9967], ["Si", 0.2646, 0.9816, 0.0054], ["Si", 0.0163, 0.7266, 0.9999], ["Si", 0.2267, 0.5215, 0.0026], ["Si", 0.529, 0.2404, 0.003], ["Si", 0.725, 0.0234, 0.9985], ["Si", 0.4769, 0.787, 0.9955], ["Si", 0.772, 0.4831, 0.002], ["Al", 0.9162, 0.3201, 0.73], ["Mg", 0.3493, 0.8907, 0.6464], ["Al", 0.6137, 0.6062, 0.785], ["O", 0.6303, 0.7565, 0.8071], ["Mg", 0.6631, 0.7794, 0.6155], ["Mg", 0.3713, 0.2784, 0.7899], ["O", 0.2313, 0.8283, 0.6954], ["O", 0.9817, 0.5889, 0.7004], ["O", 0.4818, 0.0653, 0.4836], ["O", 0.4605, 0.7342, 0.6392], ["O", 0.3107, 0.2851, 0.6651], ["Al", 0.1311, 0.1713, 0.8433], ["Al", 0.9044, 0.656, 0.65], ["O", 0.1943, 0.578, 0.8253], ["Al", 0.9993, 0.3723, 0.9], ["Al", 0.3926, 0.2549, 0.6163], ["O", 0.0397, 0.3308, 0.6914], ["O", 0.4295, 0.9019, 0.5798], ["O", 0.3372, 0.6167, 0.7236], ["O", 0.7897, 0.8953, 0.7271], ["Al", 0.3271, 0.8164, 0.7406], ["O", 0.0186, 0.7526, 0.8612], ["O", 0.8089, 0.6517, 0.89], ["Al", 0.3185, 0.578, 0.7825], ["O", 0.922, 0.6986, 0.7726], ["Al", 0.1858, 0.744, 0.8384], ["O", 0.8033, 0.4272, 0.7169], ["O", 0.0473, 0.7295, 0.5456], ["O", 0.3629, 0.8863, 0.9785], ["O", 0.8677, 0.3698, 0.4464], ["O", 0.842, 0.3716, 0.891], ["O", 0.4168, 0.0366, 0.6759], ["Mg", 0.2587, 0.5113, 0.5992], ["Mg", 0.4435, 0.0483, 0.5485], ["O", 0.9636, 0.3365, 0.5473], ["Al", 0.3505, 0.0883, 0.7231], ["Mg", 0.5487, 0.4987, 0.6041], ["Al", 0.7244, 0.0319, 0.8997], ["O", 0.0968, 0.3235, 0.857], ["Mg", 0.0109, 0.9369, 0.8597], ["O", 0.61, 0.6333, 0.7296], ["O", 0.745, 0.6567, 0.6512], ["O", 0.6591, 0.958, 0.6383], ["Mg", 0.8747, 0.7459, 0.5347], ["O", 0.6713, 0.8894, 0.8783], ["Al", 0.8025, 0.9891, 0.612], ["Al", 0.1746, 0.0804, 0.5923], ["Mg", 0.2264, 0.5548, 0.895], ["O", 0.1915, 0.5132, 0.6571], ["Al", 0.1768, 0.6493, 0.5307], ["O", 0.5537, 0.1995, 0.546], ["O", 0.722, 0.5422, 0.9577], ["O", 0.4974, 0.2893, 0.8327], ["Mg", 0.6799, 0.5176, 0.6863], ["Mg", 0.336, 0.4474, 0.6963], ["O", 0.9544, 0.7547, 0.9532], ["O", 0.9448, 0.5155, 0.6225], ["Mg", 0.6287, 0.8377, 0.7459], ["O", 0.6257, 0.1326, 0.9878], ["Al", 0.4785, 0.6642, 0.6927], ["Mg", 0.1523, 0.6754, 0.6843], ["Al", 0.7504, 0.5008, 0.9038], ["Al", 0.0754, 0.394, 0.5144], ["O", 0.307, 0.2113, 0.9154], ["Al", 0.1576, 0.2345, 0.6716], ["O", 0.0493, 0.0327, 0.5616], ["Mg", 0.3924, 0.8307, 0.91], ["Mg", 0.6882, 0.2809, 0.8561], ["O", 0.6278, 0.457, 0.8735], ["O", 0.9741, 0.4141, 0.7716], ["O", 0.2356, 0.6939, 0.4821], ["O", 0.73, 0.7647, 0.4902], ["Al", 0.6568, 0.6355, 0.5179], ["O", 0.8946, 0.9013, 0.4541], ["O", 0.3051, 0.7459, 0.7914], ["O", 0.1894, 0.95, 0.6239], ["Al", 0.8199, 0.0367, 0.7017], ["O", 0.1271, 0.6282, 0.99], ["Al", 0.9146, 0.8521, 0.7595], ["O", 0.3733, 0.8707, 0.4525], ["Mg", 0.0505, 0.8598, 0.5874], ["O", 0.3237, 0.9725, 0.7613], ["O", 0.4617, 0.1844, 0.7482], ["Mg", 0.848, 0.4549, 0.5736], ["Al", 0.1636, 0.1508, 0.931], ["Mg", 0.8222, 0.7079, 0.8276], ["O", 0.5915, 0.9848, 0.7865], ["O", 0.2667, 0.7286, 0.8883], ["O", 0.1908, 0.4804, 0.5414], ["O", 0.6152, 0.1426, 0.89], ["O", 0.5642, 0.6648, 0.5657], ["O", 0.7593, 0.5487, 0.7958], ["Al", 0.0358, 0.4706, 0.6648], ["O", 0.9128, 0.1547, 0.7297], ["Al", 0.6566, 0.236, 0.5878], ["Al", 0.3617, 0.3567, 0.9317], ["O", 0.1854, 0.1365, 0.7178], ["Mg", 0.1191, 0.4297, 0.8048], ["Al", 0.5785, 0.8948, 0.8326], ["O", 0.0484, 0.268, 0.9461], ["Al", 0.8809, 0.5447, 0.7551], ["O", 0.6895, 0.39, 0.5951], ["O", 0.8789, 0.383, 0.9872], ["O", 0.7926, 0.5887, 0.5404], ["Al", 0.4879, 0.4431, 0.8499], ["Al", 0.9697, 0.6685, 0.9054], ["O", 0.5023, 0.5077, 0.6679], ["Al", 0.428, 0.7446, 0.5822], ["O", 0.4728, 0.5422, 0.8046], ["O", 0.6699, 0.108, 0.7085], ["O", 0.8825, 0.927, 0.8083], ["O", 0.084, 0.1, 0.4531], ["O", 0.2608, 0.46, 0.9567], ["O", 0.4587, 0.3456, 0.4772], ["O", 0.276, 0.4158, 0.7673], ["O", 0.4738, 0.8163, 0.7177], ["O", 0.3685, 0.4487, 0.8857], ["O", 0.7004, 0.2082, 0.4707], ["Al", 0.0551, 0.0863, 0.749], ["Al", 0.6134, 0.1298, 0.7636], ["O", 0.7859, 0.1385, 0.59], ["O", 0.1681, 0.907, 0.8291], ["Mg", 0.9586, 0.1817, 0.5759], ["O", 0.0232, 0.1306, 0.8025], ["O", 0.1903, 0.2876, 0.4903], ["O", 0.9067, 0.01, 0.6555], ["O", 0.0999, 0.198, 0.6221], ["O", 0.7545, 0.9611, 0.9515], ["O", 0.4284, 0.9453, 0.8549], ["O", 0.317, 0.1548, 0.5784], ["O", 0.0318, 0.5111, 0.4792], ["O", 0.0322, 0.9357, 0.7346], ["O", 0.2824, 0.1439, 0.8237], ["O", 0.8231, 0.851, 0.5844], ["O", 0.2898, 0.6714, 0.5728], ["O", 0.5446, 0.1992, 0.6293], ["O", 0.8577, 0.0755, 0.872], ["O", 0.398, 0.3971, 0.5873], ["Al", 0.5549, 0.2128, 0.4906], ["Al", 0.3047, 0.978, 0.8171], ["Mg", 0.7083, 0.7775, 0.9277], ["O", 0.5328, 0.7627, 0.9474], ["Mg", 0.4427, 0.1517, 0.8724], ["Mg", 0.3323, 0.3556, 0.5268], ["O", 0.0446, 0.5263, 0.9075], ["O", 0.0225, 0.7641, 0.6446], ["O", 0.7369, 0.1852, 0.798], ["O", 0.5712, 0.5573, 0.4802], ["Al", 0.5702, 0.0712, 0.6636], ["O", 0.1044, 0.077, 0.887], ["Al", 0.8573, 0.0875, 0.8161], ["O", 0.4854, 0.3228, 0.9632], ["O", 0.1751, 0.0529, 0.9731], ["Mg", 0.0764, 0.9171, 0.6728]]}, "structure_after_r2scan": {"lattice_angstrom": [[10.88, 0.0, 0.0], [0.0, 10.88, 0.0], [0.0, 0.0, 31.201]], "sites_fractional": [["Si", 0.9991, 0.9961, 0.4272], ["Si", 0.1824, 0.218, 0.4408], ["Si", 0.9696, 0.4793, 0.4325], ["Si", 0.2812, 0.7593, 0.4377], ["Si", 0.4613, 0.9892, 0.4368], ["Si", 0.7729, 0.2662, 0.4284], ["Si", 0.5116, 0.4696, 0.4443], ["Si", 0.7823, 0.8061, 0.4411], ["Si", 0.113, 0.3712, 0.3914], ["Si", 0.3521, 0.1311, 0.3963], ["Si", 0.1339, 0.8636, 0.3927], ["Si", 0.383, 0.6069, 0.3982], ["Si", 0.6275, 0.3751, 0.3899], ["Si", 0.8746, 0.122, 0.3867], ["Si", 0.6227, 0.8875, 0.3973], ["Si", 0.8685, 0.6399, 0.3969], ["Si", 0.9987, 0.2485, 0.3456], ["Si", 0.2471, 0.9986, 0.3487], ["Si", 0.0004, 0.7476, 0.3494], ["Si", 0.2505, 0.497, 0.3507], ["Si", 0.4928, 0.2476, 0.3505], ["Si", 0.7438, 0.9978, 0.3476], ["Si", 0.5034, 0.7449, 0.3527], ["Si", 0.7513, 0.5083, 0.3494], ["Si", 0.125, 0.125, 0.3051], ["Si", 0.375, 0.375, 0.3051], ["Si", 0.125, 0.625, 0.3051], ["Si", 0.375, 0.875, 0.3051], ["Si", 0.625, 0.125, 0.3051], ["Si", 0.875, 0.375, 0.3051], ["Si", 0.625, 0.625, 0.3051], ["Si", 0.875, 0.875, 0.3051], ["Si", 0.0, 0.0, 0.2615], ["Si", 0.25, 0.25, 0.2615], ["Si", 0.0, 0.5, 0.2615], ["Si", 0.25, 0.75, 0.2615], ["Si", 0.5, 0.0, 0.2615], ["Si", 0.75, 0.25, 0.2615], ["Si", 0.5, 0.5, 0.2615], ["Si", 0.75, 0.75, 0.2615], ["Si", 0.125, 0.375, 0.2179], ["Si", 0.375, 0.125, 0.2179], ["Si", 0.125, 0.875, 0.2179], ["Si", 0.375, 0.625, 0.2179], ["Si", 0.625, 0.375, 0.2179], ["Si", 0.875, 0.125, 0.2179], ["Si", 0.625, 0.875, 0.2179], ["Si", 0.875, 0.625, 0.2179], ["Si", 0.0, 0.25, 0.1743], ["Si", 0.25, 0.0, 0.1743], ["Si", 0.0, 0.75, 0.1743], ["Si", 0.25, 0.5, 0.1743], ["Si", 0.5, 0.25, 0.1743], ["Si", 0.75, 0.0, 0.1743], ["Si", 0.5, 0.75, 0.1743], ["Si", 0.75, 0.5, 0.1743], ["Si", 0.125, 0.125, 0.1308], ["Si", 0.375, 0.375, 0.1308], ["Si", 0.125, 0.625, 0.1308], ["Si", 0.375, 0.875, 0.1308], ["Si", 0.625, 0.125, 0.1308], ["Si", 0.875, 0.375, 0.1308], ["Si", 0.625, 0.625, 0.1308], ["Si", 0.875, 0.875, 0.1308], ["Si", 0.0007, 1.0, 0.0852], ["Si", 0.252, 0.2479, 0.0866], ["Si", 0.9992, 0.5, 0.0881], ["Si", 0.2528, 0.7455, 0.087], ["Si", 0.5004, 0.0012, 0.0879], ["Si", 0.7578, 0.2456, 0.0866], ["Si", 0.5016, 0.502, 0.0857], ["Si", 0.748, 0.7511, 0.0861], ["Si", 0.1261, 0.3758, 0.0446], ["Si", 0.3818, 0.1267, 0.0432], ["Si", 0.1243, 0.8673, 0.0442], ["Si", 0.3807, 0.6292, 0.0394], ["Si", 0.6341, 0.3759, 0.0457], ["Si", 0.8823, 0.1245, 0.0373], ["Si", 0.6224, 0.8792, 0.0423], ["Si", 0.8757, 0.6257, 0.0441], ["Si", 0.9874, 0.2821, 0.9966], ["Si", 0.2664, 0.98, 0.0055], ["Si", 0.0179, 0.7254, 0.9993], ["Si", 0.2271, 0.5208, 0.0021], ["Si", 0.5304, 0.2386, 0.0023], ["Si", 0.725, 0.0218, 0.9981], ["Si", 0.4777, 0.7855, 0.9954], ["Si", 0.7729, 0.4819, 0.0013], ["Al", 0.9201, 0.318, 0.7284], ["Mg", 0.3542, 0.8891, 0.6457], ["Al", 0.6185, 0.6028, 0.7839], ["O", 0.6328, 0.7534, 0.8057], ["Mg", 0.6679, 0.7798, 0.6148], ["Mg", 0.3736, 0.2748, 0.7893], ["O", 0.2355, 0.8255, 0.6943], ["O", 0.9859, 0.5864, 0.6984], ["O", 0.4866, 0.0659, 0.4822], ["O", 0.4654, 0.7323, 0.638], ["O", 0.3151, 0.2838, 0.6633], ["Al", 0.1334, 0.1681, 0.8428], ["Al", 0.9093, 0.6544, 0.6485], ["O", 0.197, 0.5746, 0.8242], ["Al", 0.0007, 0.3689, 0.8996], ["Al", 0.3977, 0.2541, 0.6148], ["O", 0.0428, 0.3284, 0.6892], ["O", 0.4363, 0.9014, 0.5787], ["O", 0.3415, 0.6118, 0.7223], ["O", 0.7941, 0.8923, 0.7259], ["Al", 0.3308, 0.8142, 0.7396], ["O", 0.0192, 0.7479, 0.8598], ["O", 0.8111, 0.6481, 0.8892], ["Al", 0.3216, 0.5744, 0.7814], ["O", 0.9272, 0.696, 0.7708], ["Al", 0.1881, 0.7408, 0.8372], ["O", 0.8074, 0.4256, 0.7152], ["O", 0.0522, 0.7306, 0.5445], ["O", 0.365, 0.8848, 0.9788], ["O", 0.8701, 0.3706, 0.445], ["O", 0.8436, 0.3677, 0.8902], ["O", 0.4211, 0.036, 0.6751], ["Mg", 0.2635, 0.5109, 0.5979], ["Mg", 0.4509, 0.0476, 0.5473], ["O", 0.9697, 0.3362, 0.5455], ["Al", 0.3544, 0.0862, 0.7225], ["Mg", 0.5537, 0.4981, 0.6023], ["Al", 0.7258, 0.0271, 0.8988], ["O", 0.0982, 0.3202, 0.8566], ["Mg", 0.0135, 0.9334, 0.8594], ["O", 0.6136, 0.6288, 0.7284], ["O", 0.7499, 0.6551, 0.6495], ["O", 0.6624, 0.9588, 0.6369], ["Mg", 0.8796, 0.7465, 0.5339], ["O", 0.6733, 0.8841, 0.8774], ["Al", 0.8063, 0.9894, 0.6109], ["Al", 0.1807, 0.0791, 0.591], ["Mg", 0.2281, 0.5521, 0.8936], ["O", 0.1961, 0.5114, 0.6555], ["Al", 0.182, 0.6509, 0.5299], ["O", 0.5599, 0.1992, 0.5447], ["O", 0.722, 0.5394, 0.9567], ["O", 0.4991, 0.2867, 0.8322], ["Mg", 0.6839, 0.5152, 0.6845], ["Mg", 0.3412, 0.4448, 0.6947], ["O", 0.9565, 0.753, 0.9523], ["O", 0.9503, 0.5151, 0.6204], ["Mg", 0.6323, 0.835, 0.7449], ["O", 0.6266, 0.1312, 0.9865], ["Al", 0.4823, 0.6614, 0.6916], ["Mg", 0.1558, 0.6731, 0.6833], ["Al", 0.7526, 0.4975, 0.9028], ["Al", 0.0816, 0.3942, 0.5127], ["O", 0.3065, 0.2116, 0.914], ["Al", 0.1621, 0.2329, 0.6702], ["O", 0.0562, 0.0316, 0.56], ["Mg", 0.3932, 0.8276, 0.9091], ["Mg", 0.6897, 0.277, 0.8555], ["O", 0.6305, 0.4552, 0.8721], ["O", 0.979, 0.4124, 0.7696], ["O", 0.2396, 0.6963, 0.4813], ["O", 0.7342, 0.7672, 0.4891], ["Al", 0.662, 0.6377, 0.5162], ["O", 0.8979, 0.9035, 0.4527], ["O", 0.3064, 0.7419, 0.7898], ["O", 0.1943, 0.9494, 0.6232], ["Al", 0.824, 0.0344, 0.701], ["O", 0.1284, 0.6275, 0.9886], ["Al", 0.9193, 0.8497, 0.7583], ["O", 0.3761, 0.8721, 0.4512], ["Mg", 0.0556, 0.8603, 0.5866], ["O", 0.3274, 0.9699, 0.7603], ["O", 0.4654, 0.1823, 0.7475], ["Mg", 0.8532, 0.4547, 0.5716], ["Al", 0.1648, 0.1487, 0.9303], ["Mg", 0.8294, 0.704, 0.8264], ["O", 0.595, 0.9816, 0.7854], ["O", 0.2681, 0.7255, 0.8872], ["O", 0.1964, 0.4817, 0.5397], ["O", 0.6167, 0.1376, 0.8885], ["O", 0.5687, 0.6648, 0.5639], ["O", 0.7646, 0.5465, 0.7943], ["Al", 0.0405, 0.4684, 0.6628], ["O", 0.9172, 0.1528, 0.7283], ["Al", 0.662, 0.2356, 0.5868], ["Al", 0.3628, 0.3559, 0.931], ["O", 0.1896, 0.1352, 0.7167], ["Mg", 0.1217, 0.4261, 0.8041], ["Al", 0.5814, 0.8911, 0.8315], ["O", 0.0485, 0.2651, 0.9459], ["Al", 0.8853, 0.5425, 0.7534], ["O", 0.6944, 0.3899, 0.5932], ["O", 0.8808, 0.3836, 0.9858], ["O", 0.7971, 0.5894, 0.5387], ["Al", 0.4905, 0.4407, 0.8489], ["Al", 0.971, 0.6657, 0.9047], ["O", 0.5062, 0.5056, 0.6659], ["Al", 0.4335, 0.7443, 0.5812], ["O", 0.4765, 0.5389, 0.8033], ["O", 0.6736, 0.1054, 0.7076], ["O", 0.8862, 0.9241, 0.807], ["O", 0.087, 0.1019, 0.4516], ["O", 0.2634, 0.4596, 0.9563], ["O", 0.4653, 0.3473, 0.4761], ["O", 0.2789, 0.4123, 0.7668], ["O", 0.4774, 0.813, 0.7166], ["O", 0.3714, 0.4469, 0.8848], ["O", 0.7058, 0.2077, 0.4697], ["Al", 0.059, 0.0849, 0.7481], ["Al", 0.6167, 0.1267, 0.7628], ["O", 0.7917, 0.1385, 0.5885], ["O", 0.1699, 0.9032, 0.8281], ["Mg", 0.9647, 0.1808, 0.5737], ["O", 0.0259, 0.1285, 0.8017], ["O", 0.1964, 0.2883, 0.4885], ["O", 0.9099, 0.0089, 0.6544], ["O", 0.1066, 0.1979, 0.6201], ["O", 0.7543, 0.9587, 0.9511], ["O", 0.4306, 0.9398, 0.8534], ["O", 0.3235, 0.1525, 0.5773], ["O", 0.0367, 0.5101, 0.4774], ["O", 0.0359, 0.9346, 0.7334], ["O", 0.2843, 0.14, 0.8229], ["O", 0.8271, 0.8516, 0.5832], ["O", 0.2948, 0.6718, 0.5719], ["O", 0.5498, 0.1994, 0.6282], ["O", 0.8598, 0.0696, 0.8712], ["O", 0.4025, 0.3962, 0.5855], ["Al", 0.5607, 0.2129, 0.4894], ["Al", 0.3065, 0.9743, 0.816], ["Mg", 0.7088, 0.7737, 0.9276], ["O", 0.5327, 0.7596, 0.9471], ["Mg", 0.4442, 0.1497, 0.8722], ["Mg", 0.3384, 0.3589, 0.5247], ["O", 0.0459, 0.5232, 0.9064], ["O", 0.0263, 0.7636, 0.6433], ["O", 0.7396, 0.1815, 0.7972], ["O", 0.5768, 0.5597, 0.4783], ["Al", 0.5739, 0.0712, 0.6627], ["O", 0.1064, 0.0741, 0.8863], ["Al", 0.8601, 0.0839, 0.8154], ["O", 0.4872, 0.3181, 0.9617], ["O", 0.1809, 0.05, 0.9717], ["Mg", 0.0809, 0.9158, 0.6719]]}, "definitions": "The barrier for holes is the channel's valence edge less the insulator's, and that for electrons is the insulator's conduction edge less the channel's. By our own rule, the glass's valence edge passes over one filled level for every 20 anions, which in oxides usually puts it 0.2 to 0.7 eV under the highest, and with nitrogen can put it further. Its conduction edge passes over up to as many empty levels that are spread over fewer than ten atoms.", "run_times": ["r²SCAN and HSE06 on the channel's crystal in our DFT code (8 atoms): 26 s on 16 vCPUs (Intel Xeon).", "melt, quench and vibrations of the glass with PET-MAD, 6 runs (131 atoms): 1,795 to 3,274 s each on 4 vCPUs (AMD EPYC, Intel Xeon).", "r²SCAN relaxation of the glass in our DFT code, 6 runs (131 atoms): 74 to 202 s each on 16 vCPUs (AMD EPYC, Intel Xeon).", "levels of the glass in our DFT code, once with HSE06 and twice with dielectric-dependent PBE0, 6 runs (131 atoms): 227 to 406 s each on 16 vCPUs (AMD EPYC).", "melt and quench of the insulator on the channel with PET-MAD, 10 runs (242 atoms): 695 to 1,437 s each on 16 vCPUs (AMD EPYC, Intel Xeon).", "r²SCAN relaxation of the stack in our DFT code, 10 runs (242 atoms): 74 to 176 s each on 16 vCPUs (AMD EPYC)."]}